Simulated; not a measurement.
{"formula": "BiSc2TaO8", "space_group": "Cmmm", "property": "effective masses", "method": {"name": "r²SCAN without spin–orbit coupling or phonons, as the bare bands' conductivity masses, averaged over each edge's carriers at 300 K", "program": "The DFT code and BoltzTraP2 26.3.1"}, "notes": ["A carrier's mass is the harmonic mean over directions.", "The distance to the next band is the least at one k-point, among the states within 0.1 eV of the edge.", "Spin–orbit coupling on its heavy atoms can change the masses markedly."], "caution": "Some of these results are doubtful; see the notes after them.", "structure": {"cell": {"a": 6.67, "b": 6.898, "c": 6.452}, "sites": [["Bi", "2a", 0, 0, 0], ["Sc", "4l", 0, 0.5, 0.2584], ["Ta", "2d", 0, 0, 0.5], ["O", "4g", 0.3051, 0, 0], ["O", "4h", 0.2951, 0, 0.5], ["O", "8n", 0, 0.1911, 0.2641]], "relaxed_in": "r²SCAN", "starting_structure": "a calculated one from the Alexandria database"}, "values": {"electron_mass_mₑ": 0.45, "electron_masses_by_direction_mₑ": {"along a": 0.33, "along c": 0.34, "along b": 1.7}, "electron_density_of_states_mass_mₑ": 0.54, "effective_density_of_conduction_states_at_300_K_per_cm3": 9.9e+18, "conduction_bottom_at": "Γ", "distance_to_the_next_conduction_band_eV": 3.58, "hole_mass_mₑ": 2.0, "hole_masses_by_direction_mₑ": {"along b": 1.9, "along a": 1.9, "along c": 2.1}, "hole_density_of_states_mass_mₑ": 1.9, "effective_density_of_valence_states_at_300_K_per_cm3": 6.6e+19, "valence_top_at": "Γ", "distance_to_the_next_valence_band_eV": 0.49}, "ground_state": {"method": "r²SCAN", "program": "dft", "energy_above_hull_meV_per_atom": 59, "magnetic_order": "none"}, "notes_on_the_results": {"notes": ["The gap of these bands, 0.91 eV, is well under HSE06's with spin–orbit coupling, 1.95, so their edges may be other states than the real ones, or have other shapes.", "The remaining notes are on the crystal's structure and ground state.", "At its size, the gap in r²SCAN is typically 20 to 40% too narrow, by our tests, and can be under half the real one."], "on_the_method": {"known_error": "These bands' gap is far from HSE06's, which our tests don't cover, and a light band's mass can then be off by a factor of two or more."}}, "run_times": {"this_property": ["r²SCAN single point with band energies, 2 runs (12 atoms, 150 k-points): 16 s (bands at 75 k-points) and 16 s (bands at 84 k-points) on 4 vCPUs (AMD EPYC).", "r²SCAN single point with band energies, 4 runs (12 atoms, 150 k-points): from 6 s (bands at 195 k-points) to 11 s (bands at 320 k-points) on 16 vCPUs (AMD EPYC), summing to 34 s.", "BoltzTraP2, band interpolation and Boltzmann transport (12 atoms, 2 bands, 575 irreducible k-points): 27 s on 4 vCPUs (AMD EPYC).", "Together these used 13 vCPU-minutes."]}}